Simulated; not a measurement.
{"formula": "OsSi2", "space_group": "C2/m", "property": "electric field gradients and quadrupole couplings", "method": {"name": "r²SCAN", "program": "dft", "known_error": "These runs use's own PAW data, which differ from the ground state's."}, "notes": ["The gradients are for atoms at rest. Vzz is the tensor's principal value of largest size. A coupling is the size of eQVzz/h, for the isotope's tabulated quadrupole moment Q (Stone, IAEA, INDC(NDS)-0833, 2021). A site's number counts its element's sites in the structure's order.", "Spin–orbit coupling is left out, which can move the gradients at and beside Os. In our tests it moved some heavy elements' by next to nothing, and Bi's in Bi₂Se₃ by over half.", "We haven't compared a gradient at Os with measurement, so the known error doesn't cover it.", "The remaining notes are on the crystal's structure and ground state.", "A real form can lie above another if it is made at high pressure or temperature. DFT can also misrank two forms, as r²SCAN puts rutile above anatase, and hcp Co above bcc."], "caution": "Some of these results are doubtful; see the notes after them.", "structure": {"cell": {"a": 8.643, "b": 2.997, "c": 7.485, "beta": 118.93}, "sites": [["Os", "4i", 0.1552, 0, 0.2022], ["Si", "4i", 0.1421, 0, 0.5282], ["Si", "4i", 0.394, 0, 0.101]], "relaxed_in": "r²SCAN", "starting_structure": "a calculated one from the Materials Project"}, "values": {"sites": {"Os": {"Vzz_1e21_V_per_m2": -28.0, "asymmetry": 0.93, "Vzz_axis": "towards a neighbouring Si", "isotope": "189Os", "quadrupole_coupling_size_MHz": 581, "highest_NQR_line_MHz": 330}, "Si1": {"Vzz_1e21_V_per_m2": 4.65, "asymmetry": 0.58}, "Si2": {"Vzz_1e21_V_per_m2": -3.85, "asymmetry": 0.18}}}, "ground_state": {"method": "r²SCAN", "program": "dft", "energy_above_hull_meV_per_atom": 72, "magnetic_order": "none"}, "notes_on_the_results": {"notes": ["By Löwdin's projections in the DFT code, Os's d orbitals hold 7.22 electrons, and dxy + dx²−y² − (dxz + dyz)/2 − dz² is −0.19, with z along the axis of Vzz. These counts move charge from anions to cations, so they compare only between sites with like neighbours, and to about 0.03 electron. A positive imbalance makes Vzz more positive, but uneven p orbitals, which aren't counted, often outweigh it.", "At Si1 and Si2, a coarser mesh of k-points may change the gradient by up to a quarter, or by 0.04 × 10²¹ V/m² where it is small.", "Where the asymmetry is near 1, Vzz's sign and axis say little.", "The remaining notes are on the crystal's structure and ground state.", "The crystal lies 72 meV per atom above another structure of this formula, one from the Materials Project in space group Cmce.", "The ground state's bands, in r²SCAN, touch or overlap only slightly, and that functional can close a real gap."]}, "run_times": {"this_property": ["r²SCAN single point with electric field gradients (6 atoms, 5,070 k-points): 99 s on 4 vCPUs (Intel Xeon).", "r²SCAN single point with electric field gradients on a coarser k-mesh as a check (6 atoms, 2,400 k-points): 54 s on 4 vCPUs (Intel Xeon).", "r²SCAN single point (6 atoms, 1,080 k-points): 18 s on 4 vCPUs (AMD EPYC).", "Together these used 11 vCPU-minutes."]}}